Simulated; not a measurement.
{"formula": "MnFe4B2P", "space_group": "I4/mcm", "property": "optical response and colour of a metal", "method": {"name": "r²SCAN", "program": "dft", "known_error": "In our tests on 21 metals, its reflectance near 633 nm missed the measured one by 4 percentage points in the median, but by 19 to 28 in copper, TiN and AuAl₂, and in an earlier test by 38 in VN."}, "notes": ["The spectrum is that of independent particles, without local fields or spin–orbit coupling. The free electrons' damping isn't calculated, but taken as 0.1 eV. The transitions between bands are smeared by 0.1 eV, and their lifetimes, which would smooth peaks and dips, are left out.", "A reflectance is a flat surface's at normal incidence, and the colour is that of its mirror reflection in daylight. They and ε are means over polarisations. The film is free-standing and has that mean ε, and the sunlight is AM1.5G. The sphere is far smaller than the wavelength, and a value for a range is a mean over photon energy.", "These are the figures of the magnetic order that is given, and can change much with that order. The plasma energy and colour can be far off if the moments are false.", "The lowest plasmon is taken as the first energy at which ε₁ rises through zero with an ε₂ under 2, or under 5 if that zero is sharp. The strongest peak of energy loss can lie far higher. Over 8 eV ε₁ often grazes zero, so the plasmon can be many eV wide, and another zero could have counted. Its energy hasn't been tested against measurement.", "The remaining notes are on the crystal's structure and ground state.", "r²SCAN puts the magnetic metals Cr, Fe and Co too low in energy beside many of their compounds, so one that has been made can seem unstable, most of all where that element is among its competing phases.", "r²SCAN can give a metal moments that are too large, or that the real one lacks, and can choose the wrong order."], "structure": {"cell": {"a": 5.515, "c": 10.255}, "sites": [["Mn", "4c", 0, 0, 0], ["Fe", "16l", 0.1686, 0.6686, 0.1407], ["B", "8h", 0.3829, 0.8829, 0], ["P", "4a", 0, 0, 0.25]], "relaxed_in": "r²SCAN", "starting_structure": "a calculated one from the Materials Project"}, "values": {"unscreened_plasma_energy_of_free_electrons_eV": 3.6, "least_unscreened_plasma_energy_over_polarisations_eV": 3.43, "polarisation_of_plasmon_and_onset": "none, as they are those of the mean ε", "lowest_plasmon_eV": 22.87, "interband_onset_eV": null, "reflectance_percent": {"450 nm": 47, "550 nm": 52, "633 nm": 54, "650 nm": 55}, "permittivity_at_633_nm": {"ε1": -0.54, "ε2": 20}, "interband_ε2": {"0.5 eV": 58, "0.75 eV": 44, "1 eV": 35, "1.25 eV": 28, "1.5 eV": 25, "2 eV": 20, "3 eV": 11, "5 eV": 8.8}, "plasmonic_quality_−ε1/ε2_at_633_nm": 0.03, "colour_CIELAB": {"L*": 77, "a*": 0, "b*": 5, "C*": 5}, "sunlight_absorbed_by_an_opaque_piece_percent": 43, "daylight_through_a_10_nm_film_percent": 25, "width_of_hyperbolic_range_eV": 0.0, "absorption_of_a_small_sphere_in_water_um2_per_um3": {"400 to 700 nm": 16, "700 to 1350 nm": 5.2}, "mean_interband_ε2_from_800_to_2500_nm": 36}, "ground_state": {"method": "r²SCAN", "program": "dft", "energy_above_hull_meV_per_atom": 38, "magnetic_order": "ferromagnetic"}, "notes_on_the_results": {"notes": ["The DFT code found the electrons' ground state again for the spectrum, with its own PAW datasets, at the structure that an earlier build had relaxed. The spectrum's ε₁ includes, at each photon energy, the part from the empty bands above those that are summed, and from the atoms' cores where their datasets allow that.", "The free electrons' plasma energy is 3.60 eV (3.7 across c and 3.4 along c). The mean ε₁ first rises through zero at 1.42 eV, but with an ε₂ of 26 that is too damped to count as a plasmon. The lowest zero that is sharp, or has little loss, is the plasmon at 22.87 eV.", "The mean ε₂ of the transitions between bands is already over 1 at 0.3 eV, the lowest energy that is looked at, so no onset is given. A clear window, in which it stays under 1 just above the plasmon, is looked for only where the plasmon lies under 5 eV.", "The absorption of a small sphere of it in water has no strong, clear peak between 0.5 and 5 eV, but rises to 44 μm² per μm³ by 5 eV. The sphere's plasmon needs ε₁ near −3.5 and a small ε₂.", "From 1.30 eV to 1.76 eV, ε₁ is negative for one polarisation and positive for another, and that is the widest of several such stretches. But to count as hyperbolic it has to be larger in size than ε₂ in both, and no such range is 0.05 eV wide. Within that stretch it comes nearest at 1.55 eV, where ε is 2.8 + 25i across c and −2.7 + 24i along c."]}, "run_times": {"this_property": ["r²SCAN single point with independent-particle optics (16 atoms, 600 k-points, 104 empty bands, k·p interpolation between the k-points, spin-polarised): 70 s on 16 vCPUs (Intel Xeon)."]}}